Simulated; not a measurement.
{"formula": "Li2EuGeO2S2", "space_group": "C2", "property": "refractive index and optical absorption", "method": {"name": "r²SCAN by independent particles, moved to HSE06's gap, without excitons, local fields, phonons or spin–orbit coupling", "program": "dft", "known_error": "We have no test on magnets, and in our tests on 54 other crystals with direct gaps over 1.2 eV, it missed the refractive index measured below the gap by 3% on average."}, "notes": ["The onsets share the error of HSE06's gap. In our tests on three rock-salt chalcogenides of divalent europium, HSE06's gap was 1 to 1.5 eV narrower than the measured one, and we have no test on its other compounds.", "Coordinates of k are in the reciprocal axes of the conventional cell.", "The remaining notes are on the crystal's structure and ground state.", "r²SCAN can make the volume of a compound of divalent Eu 5% too small.", "r²SCAN puts europium's filled 4f states too high, so the real gap may be much wider than r²SCAN's.", "r²SCAN can choose the wrong magnetic order, or give one to a crystal that really has none."], "caution": "Some of these results are doubtful; see the notes after them.", "values": {"refractive_index_at_long_wavelengths": 2.01, "electronic_permittivity": 4.06, "refractive_index_at_589_nm": 2.1, "refractive_index_at_589_nm_by_polarisation": {"at 10° from a": 2.05, "along b": 2.11, "nearly perpendicular to the ab plane": 2.13}, "birefringence_at_long_wavelengths": 0.078, "birefringence_at_589_nm": 0.079, "abbe_number": 12, "onset_of_direct_absorption_at_1_per_μm_eV": 2.83, "onset_above_band_gap_eV": 0.11, "onset_of_direct_absorption_at_10_per_μm_eV": 3.14, "direct_absorption_at_589_nm_per_μm": 0, "efficiency_of_an_ideal_solar_cell_0.5_μm_thick_by_direct_absorption_percent": 6.5}, "structure": {"cell": {"a": 9.419, "b": 5.593, "c": 5.833, "beta": 120.25}, "sites": [["Li", "4c", 0.2432, 0, 0.6618], ["Eu", "2a", 0, 0.9265, 0], ["Ge", "2b", 0, 0.5515, 0.5], ["O", "4c", 0.1323, 0.7283, 0.4365], ["S", "4c", 0.1426, 0.3195, 0.8501]], "relaxed_in": "r²SCAN", "starting_structure": "a calculated one from the Open Quantum Materials Database"}, "ground_state": {"method": "r²SCAN", "program": "dft", "energy_above_hull_meV_per_atom": 78, "magnetic_order": "ferromagnetic", "kind_of_order_is_decided_in_this_method": false}, "notes_on_the_results": {"notes": ["Every transition is moved up by 1.89 eV, which makes the least direct gap 2.77 eV, as in HSE06. The band gap in HSE06 is 2.72 eV, and without phonons nothing is absorbed between the two.", "The transition across r²SCAN's least direct gap, at the zone-boundary point k = (1, 0, 0), is weak: its Kane energy 2|p|²/m is 0.10 eV, as a mean over polarisations. That is summed over the 5 transitions within about 0.03 eV of the lowest. No transition at that point up to 3.0 eV higher has a mean Kane energy of 1 eV.", "The polarisations' onsets lie close together: their spread, from where one reaches 1 per μm to where all do, is 0.06 eV.", "Up to 10 eV, the mean ε₂, smoothed by 0.1 eV, has peaks of 1.9 at 3.3 eV, 1.1 at 3.9 eV, 0.82 at 4.7 eV and 6.3 at 8.4 eV.", "Sunlight (AM1.5G) offers 3.8 mA/cm² above the band gap of 2.72 eV, of which a film 500 nm thick on a mirror, with no reflection at its front, absorbs 2.9 by direct transitions. With only the radiative loss of a perfect absorber with that gap, a film's efficiency would be 6.5%. That is as uncertain as the absorption near the edge.", "The shift exceeds the gap that it corrects, so the strength of the absorption near the edge is uncertain. Where that absorption is strong, the index is uncertain too, even at long wavelengths. In a magnet one shift for all transitions is crude, and those within an ion's own shell, which colour many such crystals, are missing. r²SCAN misplaces the f levels of Eu, so the transitions from or to them are unreliable.", "The remaining notes are on the crystal's structure and ground state.", "The magnetic order is undecided, since the lowest states are too close to rank with confidence.", "The gap depends on the order: in r²SCAN and on the same k-points, another state, with opposed spins and no net moment, has a gap that is 0.10 eV wider."]}, "run_times": {"this_property": ["HSE06 single point with band energies (8 atoms, 60 k-points, bands at 7 k-points, spin-polarised): 39 s on 16 vCPUs (Intel Xeon).", "r²SCAN single point with independent-particle optics (8 atoms, 294 k-points, 74 bands, k·p interpolation between the k-points, spin-polarised): 69 s on 16 vCPUs (Intel Xeon).", "r²SCAN single point with independent-particle optics (8 atoms, 294 k-points, 1 k-point for the optics, 24 empty bands, spin-polarised): 51 s on 16 vCPUs (Intel Xeon).", "Together these used 42 vCPU-minutes."]}}